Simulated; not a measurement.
{"formula": "Nb2V3Rh", "space_group": "P6_3/mmc", "property": "relaxed structure and formation energy", "method": {"name": "r²SCAN", "program": "dft", "known_error": "On alloys and other crystals with few anions or none in our tests, it missed measured formation enthalpies by 0.05 eV per atom and volumes by 1.5% on average. Its competing phases and elements may have used any of our builds. Put on one zero, their energies agreed within 0.13 meV per atom in nine of ten, but about one magnetic run in fifty ended in another state."}, "notes": ["A learned potential took the relaxation's first steps, and DFT finished it. No distortion of lower symmetry was looked for, except any that an order of spins or orbitals brings, so the crystal may be unstable against one.", "The hull is built from a list of measured and predicted phases of these elements, in the same method. Most of those were relaxed by a learned potential and then loosely by DFT, which in a few left the potential's cell as it was.", "In our tests the cohesive energies of 22 transition metals missed by 0.4 eV per atom on average, and a compound carries its elements' errors in proportion.", "The states at the Fermi level are averaged over about 0.1 eV.", "The formation energy is relative to bcc Nb, bcc V and fcc Rh.", "Our list of phases has no other structure of this formula, so none was compared."], "values": {"formation_energy_eV_per_atom": -0.252, "energy_above_hull_meV_per_atom": 0, "cohesive_energy_eV_per_atom": 5.64, "band_gap_eV": 0.0, "states_at_fermi_level_per_eV_per_atom": 0.93, "unenhanced_sommerfeld_coefficient_mJ_per_K2_per_mol_of_atoms": 2.2, "density_g_per_cm3": 8.08, "volume_Å3_per_atom": 15.12, "magnetic_order": "none", "dimensions_of_bonding": 3, "is_polar": false, "nearest_neighbours_Å": {"V–V": 2.43, "V–Rh": 2.57, "Nb–V": 2.92}, "neighbours": {"Nb": "9 V (3 at 2.92 and 6 at 2.98 Å), 3 Rh at 2.93 Å and 4 Nb (3 at 3.04 and 1 at 3.23 Å)", "V": "4 V (2 at 2.43 and 2 at 2.58 Å), 2 Rh at 2.57 Å and 6 Nb (2 at 2.92 and 4 at 2.98 Å) [icosahedron]", "Rh": "6 V at 2.57 Å and 6 Nb at 2.93 Å [icosahedron]"}, "lowest_mixture_of_other_formulas": [{"formula": "V3Rh", "space_group": "Pm-3n", "share_of_atoms": 0.526, "formation_energy_eV_per_atom": -0.365, "structure_is_from": "the Materials Project"}, {"formula": "Nb8Rh", "space_group": "I4/mmm", "share_of_atoms": 0.316, "formation_energy_eV_per_atom": -0.157, "structure_is_from": "OQMD"}, {"formula": "NbV2", "space_group": "P6_3/mmc", "share_of_atoms": 0.158, "formation_energy_eV_per_atom": -0.063, "structure_is_by_analogy": true}], "energy_above_that_mixture_meV_per_atom": -1}, "structure": {"cell": {"a": 5.008, "c": 8.356}, "sites": [["Nb", "4f", "1/3", "2/3", 0.0565], ["V", "6h", 0.8283, 0.6566, 0.25], ["Rh", "2a", 0, 0, 0]], "relaxed_in": "r²SCAN", "before_relaxation": {"source": "a guess, made by putting other elements into another crystal's structure, and relaxing or resizing it with learned potentials", "space_group": "P6_3/mmc", "cell": {"a": 5.033, "c": 8.287}, "sites": [["Nb", "4f", "1/3", "2/3", 0.0618], ["V", "6h", 0.8275, 0.655, 0.25], ["Rh", "2a", 0, 0, 0]]}}, "notes_on_the_results": {"notes": ["The relaxed crystal is itself among the listed phases, one built by analogy with a form of Nb₂V₃Fe.", "No lower state came from starting with parallel or opposed spins."]}, "run_times": {"relaxation_and_ground_state": ["The learned potential PET-OMat, first guess at the structure, which DFT may not use (12 atoms): 9 s on 4 vCPUs (Intel Xeon).", "r²SCAN single point, 8 runs (12 atoms): from 9 s (245 k-points, light settings) to 25 s (245 k-points, spin-polarised, light settings) on 4 vCPUs (AMD EPYC), summing to 2.1 min.", "r²SCAN single point, 4 runs (spin-polarised, light settings): from 13 s (12 atoms, 245 k-points) to 29 s (24 atoms, 120 k-points) on 16 vCPUs (AMD EPYC), summing to 82 s.", "r²SCAN relaxation (12 atoms, 320 k-points, 5 steps): 10 s on 16 vCPUs (AMD EPYC).", "r²SCAN single point with band energies (12 atoms, 320 k-points, bands at 125 k-points): 11 s on 16 vCPUs (AMD EPYC).", "Together these used 37 vCPU-minutes."]}}